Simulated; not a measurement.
{"formula": "KCrF3", "space_group": "I4/mcm", "property": "electric field gradients and quadrupole couplings", "method": {"name": "r²SCAN+U (U = 1 eV on Cr)", "program": "dft", "known_error": "In our tests on 74 crystals, none a known magnet or with a U, 83 quadrupole couplings lay typically 10% from the measured ones, but small ones can be far off, and in four salts with nearly degenerate d orbitals Fe's Mössbauer splittings were mostly 1.6 to 3 times too large."}, "notes": ["The gradients are for atoms at rest. Vzz is the tensor's principal value of largest size. A coupling is the size of eQVzz/h, for the isotope's tabulated quadrupole moment Q (Stone, IAEA, INDC(NDS)-0833, 2021). A site's number counts its element's sites in the structure's order.", "The gradients are those of the magnetic state, whose order, uneven filling of the orbitals or slight distortion can give a site a gradient or an asymmetry that the structure's symmetry forbids. Where it makes a site's atoms differ, the largest is given. An NQR line leaves out the hyperfine field of that order, which would split it.", "The remaining notes are on the crystal's structure and ground state.", "In our tests on five chlorides and bromides, the gap in r²SCAN with a U was up to 1.5 eV too narrow. We have tested no fluoride, whose gap may be several eV too narrow.", "r²SCAN+U can choose the wrong magnetic order, or give one to a crystal that really has none."], "caution": "The crystal's structure or ground state is in some doubt; see the notes after the results.", "structure": {"cell": {"a": 6.055, "c": 8.004}, "sites": [["K", "4a", 0, 0, 0.25], ["Cr", "4d", 0, 0.5, 0], ["F", "4b", 0, 0.5, 0.25], ["F", "8h", 0.2297, 0.7297, 0]], "relaxed_in": "r²SCAN+U (U = 1 eV on Cr)", "starting_structure": "a measured one from the Crystallography Open Database"}, "values": {"sites": {"K": {"Vzz_1e21_V_per_m2": -0.179, "asymmetry": 0.0, "Vzz_axis": "along c", "isotope": "39K", "quadrupole_coupling_size_MHz": 0.261, "highest_NQR_line_MHz": 0.131}, "Cr": {"Vzz_1e21_V_per_m2": -5.16, "asymmetry": 0.21, "isotope": "53Cr", "quadrupole_coupling_size_MHz": 18.7, "highest_NQR_line_MHz": 9.42}, "F1": {"Vzz_1e21_V_per_m2": 8.33, "asymmetry": 0.0}, "F2": {"Vzz_1e21_V_per_m2": 6.43, "asymmetry": 0.09}}}, "ground_state": {"method": "r²SCAN+U", "program": "dft", "energy_above_hull_meV_per_atom": 46, "magnetic_order": "antiferromagnetic"}, "notes_on_the_results": {"notes": ["The remaining notes are on the crystal's structure and ground state.", "The lowest calculated mixture of competing phases rests on the fitted energy of Cr, with which that metal's compounds are usually off by 0.1 eV for each of its atoms, and seldom by over 0.3. Alloys and other metal-rich compounds of Cr are left out in r²SCAN+U, and one of them might lower the mixture.", "The electrons with a U may settle in several states, and this is the lowest that a search found in this cell."]}, "run_times": {"this_property": ["r²SCAN+U single point with electric field gradients (20 atoms, 144 k-points, spin-polarised): 21 s on 16 vCPUs (AMD EPYC)."]}}